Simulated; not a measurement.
{"formula": "Ba3CaIr2O9", "space_group": "C2/c", "property": "vacancy", "of": {"defect": "O vacancy", "site": ["O", "8f", 0.2334, 0.2554, 0.2515], "charge": 0}, "method": {"name": "r²SCAN supercell, relaxed in a fixed cell", "program": "dft", "known_error": "In 25 pure metals the vacancy's energy was 0.3 eV from the measured one on average and up to 1.1 eV off, and O's in twelve oxides 0.8 eV and up to 1.9; no alloy or metallic compound was checked, and of magnetic compounds only two oxides, whose O vacancies were 0.3 and 0.9 eV too high."}, "notes": ["It is in an antiferromagnetic supercell of 120 atoms that repeats every 11.8 Å.", "In the compound the chemical potential of O is at most its element's, and wherever it is lower, the vacancy costs less by as much.", "An element's sites are numbered in the order in which the structure lists them.", "The values leave out spin–orbit coupling.", "The remaining notes are on the crystal's structure and ground state.", "The crystal's structure is within 0.1 Å of space group P6_3/mmc.", "Without a U, r²SCAN can turn an insulating oxide or halide with moments into a metal.", "The magnetic orders were compared without spin–orbit coupling, which is strong on Ir, and can change which is lowest.", "r²SCAN can give a metal moments that are too large, or that the real one lacks, and can choose the wrong order."], "caution": "The crystal's structure or ground state is in some doubt; see the notes after the results.", "values": {"formation_energy_with_its_atom_put_in_its_element_eV": 2.97, "the_same_with_no_atom_moved_eV": 3.54, "element_as": "O₂ molecules", "change_of_net_moment_muB": 3.0}, "structure": {"cell": {"a": 5.895, "b": 10.217, "c": 14.572, "beta": 90.3}, "sites": [["Ba", "4e", 0, -0.0001, 0.25], ["Ba", "8f", 0.001, 0.3333, 0.5863], ["Ca", "4a", 0, 0, 0], ["Ir", "8f", 0.0022, 0.3332, 0.1638], ["O", "4e", 0, 0.4886, 0.25], ["O", "8f", 0.0041, 0.1795, 0.0882], ["O", "8f", 0.2268, 0.4103, 0.4131], ["O", "8f", 0.2334, 0.2554, 0.2515], ["O", "8f", 0.2354, 0.4104, 0.09]], "relaxed_in": "r²SCAN", "starting_structure": "a calculated one from the Materials Project"}, "ground_state": {"method": "r²SCAN", "program": "dft", "energy_above_hull_meV_per_atom": 8, "magnetic_order": "antiferromagnetic"}, "notes_on_the_results": {"notes": ["Of the sites that DFT relaxed, the cheapest is O4.", "Relaxing moves the nearest atoms: 2 Ir by 0.05 Å inwards on average.", "A learned potential (PET-OMat) gave DFT its first guesses, and found no other low minimum by pushing the atoms around this vacancy. From the undistorted crystal, DFT reached the same energy. Also relaxed: O1, at the same energy (its largest move is O's 0.33 Å); another O4, 0.02 eV higher (its largest move is O's 0.33 Å); O3 from its first guess, 0.18 eV higher (its largest move is O's 0.37 Å); O5 from its first guess, 0.18 eV higher; another O3 from a pushed guess, 0.18 eV higher; O2 from a pushed guess, 0.18 eV higher; another O5 from a pushed guess, 0.18 eV higher; another O2 from a pushed guess, 0.18 eV higher; O2 from its first guess, 0.21 eV higher; another O3 from its first guess, 0.21 eV higher; O3 from the undistorted crystal, 0.21 eV higher; O5 from the undistorted crystal, 0.21 eV higher; and 2 more. Part of that comparison is only on the relaxation's coarser k-points.", "The remaining notes are on the crystal's structure and ground state.", "Another structure of this formula, one from the Materials Project in space group P-3m1, lies 5 meV per atom below the crystal.", "In its magnetic order, a distortion strains the crystal by up to 0.5% and shifts atoms by up to 0.06 Å, which is averaged out in the structure that is given.", "Spin–orbit coupling takes the ground state's density of states at the Fermi level from 0.22 to 0.52 per eV per atom. So large a change may come from a sharp peak, and is then unreliable.", "By the formula's charges, its Ir has four 5d electrons, and in an octahedron spin–orbit coupling usually leaves such an ion with no moment (J = 0). So the real crystal may well have no moments on Ir, and no order of them. In our tests K₂OsBr₆ and Ba₂YIrO₆ kept their moments even with the coupling, though both are really non-magnetic (Warzanowski et al., doi:10.1103/PhysRevB.108.125120, 2023; and Hammerath et al., arXiv:1707.06027, 2017)."]}, "run_times": {"this_property": ["Choice of a supercell: 2 s on 16 vCPUs (AMD EPYC).", "The learned potential PET-OMat, relaxations of a supercell with a vacancy (119 atoms, 9 defect positions): 4.9 min on 16 vCPUs (AMD EPYC).", "r²SCAN relaxation in a fixed cell, 21 runs (12 k-points, spin-polarised): from 4.0 min (120 atoms, 4 steps) to 9.8 min (119 atoms, 7 steps) on 16 vCPUs (AMD EPYC), summing to 2.1 h.", "r²SCAN single point, 11 runs (spin-polarised): from 42 s (60 atoms, 24 k-points) to 4.3 min (119 atoms, 12 k-points) on 16 vCPUs (AMD EPYC), summing to 38 min.", "r²SCAN single point, 3 runs (119 atoms, 90 k-points, spin-polarised): 12 to 14 min each on 32 vCPUs (Intel Xeon), summing to 39 min.", "Together these used 66 vCPU-hours.", "Its runs, timed or not, include those on the perfect crystal, but not any shared ones behind its element's energy."]}}